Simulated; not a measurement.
{"formula": "CsTiP2O7", "space_group": "P2_1/c", "property": "electronic permittivity and Born charges", "method": {"name": "HSE06 perturbation theory, with the ions held, on the structure from r²SCAN+U (U = 1.4 eV on Ti), in its magnetic order", "program": "dft", "known_error": "In our tests of HSE06 on 15 magnetic insulators, beside four in which it gave no value or didn't finish, the electronic permittivity was typically 6% from the measured one, and no crystal's mean error was much over 10%, except in two compounds of Eu, whose values were 20 and 51% too high."}, "notes": ["The indices and the reflectance, at normal incidence, hold well below the gap and above the vibrations, and the polarisability is by Clausius and Mossotti's relation. A single permittivity is a mean over directions, and the single index and the reflectance follow from the mean electronic permittivity. The principal indices are listed lowest first, and the birefringence is their spread.", "Tensors have x along a and y in the plane of a and b, and a Born tensor is that of the atom at its site's listed position, with a row for each direction of the field. An element's sites are numbered in the structure's order.", "The structure's stability wasn't tested in HSE06.", "The remaining notes are on the crystal's structure and ground state.", "r²SCAN+U can choose the wrong magnetic order, or give one to a crystal that really has none.", "A U can give moments to a compound with one d electron that really has none, as it does the metal SrVO₃, and VO₂, whose ions really pair."], "caution": "The crystal's structure or ground state is in some doubt; see the notes after the results.", "structure": {"cell": {"a": 7.774, "b": 10.297, "c": 8.375, "beta": 104.73}, "sites": [["Cs", "4e", 0.1976, 0.1982, 0.0455], ["Ti", "4e", 0.2393, 0.6016, 0.2586], ["P", "4e", 0.1316, 0.5955, 0.8311], ["P", "4e", 0.4267, 0.6293, 0.6822], ["O", "4e", 0.0057, 0.0016, 0.7654], ["O", "4e", 0.0912, 0.7337, 0.7685], ["O", "4e", 0.1573, 0.5852, 0.0157], ["O", "4e", 0.3194, 0.5539, 0.797], ["O", "4e", 0.3215, 0.6036, 0.5054], ["O", "4e", 0.3896, 0.0699, 0.7747], ["O", "4e", 0.4357, 0.7276, 0.2277]], "relaxed_in": "r²SCAN+U (U = 1.4 eV on Ti)", "starting_structure": "a measured one from the Crystallography Open Database"}, "values": {"electronic_permittivity": 2.75, "refractive_index": 1.66, "principal_refractive_indices": [1.639, 1.65, 1.685], "birefringence": 0.046, "reflectance_below_the_gap": 0.061, "electronic_polarisability_Å3_per_formula_unit": 14.3, "electronic_permittivity_tensor": [[2.69, 0, 0.02], [0, 2.72, 0], [0.02, 0, 2.84]], "born_charges_e": [{"site": "Cs", "mean": 1.37, "tensor": [[1.44, -0.01, 0.12], [-0.01, 1.31, 0.1], [0.13, 0.11, 1.37]]}, {"site": "Ti", "mean": 4.08, "tensor": [[3.37, -0.15, 0.12], [0.22, 4.0, -0.13], [0.19, 0.01, 4.85]]}, {"site": "P1", "mean": 3.86, "tensor": [[3.62, 0.48, 0.1], [0.37, 3.75, 0.13], [-0.62, 0.02, 4.23]]}, {"site": "P2", "mean": 3.85, "tensor": [[4.01, -0.24, -0.26], [-0.53, 3.54, 0.21], [0.22, 0.27, 3.99]]}, {"site": "O1", "mean": -1.87, "tensor": [[-2.12, 0.9, -0.39], [0.94, -1.97, 0.37], [-0.23, 0.28, -1.51]]}, {"site": "O2", "mean": -1.84, "tensor": [[-1.43, -0.41, -0.03], [-0.33, -2.64, 0.28], [0.06, 0.39, -1.43]]}, {"site": "O3", "mean": -2.02, "tensor": [[-1.04, -0.06, 0.03], [-0.05, -1.16, -0.01], [0.11, 0.01, -3.88]]}, {"site": "O4", "mean": -1.8, "tensor": [[-2.67, -0.18, 0.77], [-0.1, -1.24, 0.11], [0.99, 0.12, -1.49]]}, {"site": "O5", "mean": -1.98, "tensor": [[-1.17, -0.01, -0.19], [-0.04, -1.17, -0.17], [-0.45, -0.27, -3.6]]}, {"site": "O6", "mean": -1.86, "tensor": [[-2.37, -0.94, -0.27], [-0.98, -1.97, -0.09], [-0.34, -0.12, -1.24]]}, {"site": "O7", "mean": -1.79, "tensor": [[-1.63, -0.53, 0], [-0.6, -2.44, 0.46], [-0.05, 0.48, -1.29]]}]}, "ground_state": {"method": "r²SCAN+U", "program": "dft", "energy_above_hull_meV_per_atom": 0, "magnetic_order": "ferromagnetic", "kind_of_order_is_decided_in_this_method": false}, "notes_on_the_results": {"notes": ["The remaining notes are on the crystal's structure and ground state.", "The magnetic order is undecided, since the lowest states are too close to rank with confidence.", "The gap depends on the order: in r²SCAN+U and on the same k-points, another state, with opposed spins and no net moment, has a gap that is 0.09 eV wider."]}, "run_times": {"this_property": ["HSE06 single point (44 atoms, 8 k-points, spin-polarised): 13 min on 16 vCPUs (Intel Xeon).", "HSE06 DFPT permittivity and Born charges with their ground state (44 atoms, 8 k-points, further k-points of its own for the field's response, spin-polarised): 17 min on 32 vCPUs (Intel Xeon).", "Together these used 13 vCPU-hours."]}}